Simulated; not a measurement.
{"step": "HMe-amd* → Me-amd* + H*", "abbreviations": {"HMe-amd": "N,N'-dimethylacetamidine, C4H10N2", "Me-amd": "N,N'-dimethylacetamidinate, C4H9N2"}, "face": "Rh(111)", "about": "Part of a network of reactions for the thermal atomic layer deposition of Rh on itself. The slab was cut from the crystal at rev-vdW-DF2's lattice (a = 3.811 Å), and is 6.6 Å thick, with its lowest 50% of atoms held. In rev-vdW-DF2's tests of this slab with Cl, CO and an adatom, a finer k-mesh than the energies' moved an energy of adsorption by up to 0.01 eV (0.6%), a wider cell (where the site was the same) by 0.04 eV (2.1%), and more held layers by 0.06 eV (3.0%), where the percentages are of those energies' mean size. The clean slab has no moment in rev-vdW-DF2, but r²SCAN+rVV10 has a magnetic state that is 3 meV an atom lower, which isn't used.", "method": "Plane-wave PAW DFT in our DFT code. rev-vdW-DF2 made the structures and vibrations, from starts that learned potentials proposed, and r²SCAN+rVV10, optB88-vdW and RPBE are single points on those structures. optB88-vdW is close kin to rev-vdW-DF2, so their agreement shows little, and RPBE has no dispersion, so it binds large fragments too weakly. A star marks what is adsorbed. Each fragment is alone in its cell on a clean face, where a film that grows is crowded and rough. Energies are electronic, with no zero-point energy unless they say so. The slab is Rh64, with its lowest 32 atoms held, in a cell of 1.01 nm² by 25 Å, with a dipole correction. Its k-mesh is 2×2 shifted for structures and 3×3 shifted for energies, which are extrapolated from a Gaussian smearing of 0.2 eV. Each energy had a search for lower electronic states. rev-vdW-DF2's also tested for a magnet, and the other methods have spin only where it found one. Wavenumbers are with the slab held still, so by the reduced mass the stretch of a bond to one of its atoms is too low, by up to about half where that atom is much the lighter. Reactants and products are each at their lowest found, and apart, from runs that aren't among those timed here. Free molecules and solids were relaxed in rev-vdW-DF2 too, in cells and meshes of their own, and each method has one cutoff for them and the slab. Atoms count as bonded within 1.22 times the sum of their covalent radii plus 0.1 Å, and hollows of different stacking aren't told apart.", "search": "The learned potential PET-MAD began 18 scans and 40 guesses with the bonds half made, and refined the lowest, which it also tried at 24 other places. Another learned potential climbed from 32 copies of the lowest tops. DFT tried 1 of the lowest paths, and a lower one may exist. Moves between sites and conformers are taken to be faster than the step. One calculator jumped between all these structures, which is the likely cause of any warning on its trajectory's energy.", "known_errors": ["Against 15 barriers of small molecules on Ru, Rh, Ir and NiAl, derived from measurements (three are those of functionals that match molecular beams, one of them RPBE), the mean absolute error was 0.41 eV (46% of the mean size) in rev-vdW-DF2, 0.50 (55%) in r²SCAN+rVV10, 0.35 (39%) in optB88-vdW and 0.16 (18%) in RPBE. On average rev-vdW-DF2 put the 7 from the gas 0.56 eV (77%) too low, the 5 splittings on the surface 0.29 eV (31%) too low and the 3 recombinations 0.28 eV (22%) too high. In rev-vdW-DF2, 29 differences between them of over 0.2 eV (0.87 on average) were 58% off, and 86% had the right sign. So rev-vdW-DF2 missed our pass mark (0.2 eV and 25%, with differences under 50% off and 85% right in sign). RPBE met it. Trends between faces are barely tested. No measured case had a halogen, a precursor or a large ligand, or was on Mo or a silicide.", "A random 162 steps were searched again on PET-MAD alone, about three times as hard and from another seed. In rev-vdW-DF2 its top was over 0.1 eV lower (about 14% of a typical barrier) in 24, and that much higher in 11. Only 10 of the lower ones were converged saddles that lead to the products, and those were at most 0.5 eV lower.", "As a test of the program alone, VASP made r²SCAN+rVV10 single points on the same structures for 1099 steps of smaller fragments without spin. Its barriers differed from our DFT code's by a mean 0.004 eV (0.6% of their mean size), and by at most 0.03."], "outcome": "The top is a saddle that was converged on DFT's forces, with a negative curvature along its mode. DFT relaxations from its two sides gave the structures before and after it. Those could stop at 0.05 eV/Å, so either may be a shelf and no true minimum.", "top_above_the_reactants_eV": {"rev-vdW-DF2": 0.73, "r²SCAN+rVV10": 0.78, "optB88-vdW": 0.71, "RPBE": 0.46, "range": "0.32 eV, 48% of their mean size (0.07 eV without RPBE)"}, "top_above_the_free_molecule_eV": {"rev-vdW-DF2": -1.33, "r²SCAN+rVV10": -1.62, "optB88-vdW": -1.32, "RPBE": 0.26, "range": "1.88 eV, 166% of their mean size (0.30 eV without RPBE)", "signs": "differ, but only by RPBE's"}, "reaction_energy_eV": {"rev-vdW-DF2": -0.05, "r²SCAN+rVV10": -0.07, "optB88-vdW": -0.07, "RPBE": -0.35, "range": "0.30 eV, 222% of their mean size (0.02 eV without RPBE)", "signs": "agree"}, "rates": {"about": "By transition-state theory, at kT/h over the highest in free energy of the top and the two sides, with no tunnelling, diffusion or count of equivalent paths. Where two fragments meet, a constant is per site, and is to be multiplied by both coverages. The adsorbate's atoms vibrate harmonically on a rigid slab, with imaginary modes and those under 50 cm⁻¹ raised to that, which understates the entropy of what is loosely bound.", "°C": [200, 300, 400], "forward": {"rev-vdW-DF2_zero_point_change_to_the_top_eV": -0.21, "rev-vdW-DF2_prefactor_over_the_top_at_300_°C_per_s": "1.2e+14", "log10_rate_constant_per_s": {"rev-vdW-DF2": [8.5, 9.6, 10.3], "r²SCAN+rVV10": [7.9, 9.1, 9.9], "optB88-vdW": [8.6, 9.7, 10.4], "RPBE": [11.3, 11.9, 12.3], "range": [3.4, 2.8, 2.4], "range_without_RPBE": [0.7, 0.6, 0.5]}}, "backward": {"rev-vdW-DF2_zero_point_change_to_the_top_eV": -0.05, "rev-vdW-DF2_prefactor_over_the_top_at_300_°C_per_s": "4.6e+12", "log10_rate_constant_per_s": {"rev-vdW-DF2": [4.9, 6.3, 7.3], "r²SCAN+rVV10": [4.0, 5.6, 6.7], "optB88-vdW": [4.8, 6.2, 7.2], "RPBE": [4.5, 5.9, 7.0], "range": [0.9, 0.7, 0.6], "range_without_RPBE": [0.9, 0.7, 0.6]}}, "from_the_gas": {"about": "Of an ideal gas that is trapped at every collision, and then either leaves or takes this step, on 15 sites a nm².", "collisions_per_site_and_s_at_10_Pa": [8700.0, 7900.0, 7300.0], "log10_chance_per_collision": {"rev-vdW-DF2": [0.0, 0.0, 0.0], "r²SCAN+rVV10": [0.0, 0.0, 0.0], "optB88-vdW": [0.0, 0.0, 0.0], "RPBE": [-7.3, -6.9, -6.6], "range": [7.3, 6.9, 6.6], "range_without_RPBE": [0.0, 0.0, 0.0]}}}, "in_rev-vdW-DF2": {"apart": {"HMe-amd*": "N to 2 Rh; C to 1 Rh; N to 1 Rh", "Me-amd*": "N to 1 Rh (×2)", "H*": "H to 3 Rh"}, "along_the_path": {"before": {"eV_against_the_top_on_the_structures_mesh": -0.4, "parting_N11–H12_Å": 1.05, "bonded": "N to 1 Rh (×2)"}, "top": {"eV_against_the_top_on_the_structures_mesh": 0.0, "parting_N11–H12_Å": 1.48, "bonded": "N to 1 Rh (×2); H to 1 Rh"}, "after": {"eV_against_the_top_on_the_structures_mesh": -0.79, "parting_N11–H12_Å": 3.45, "bonded": "N to 1 Rh (×2); H to 3 Rh"}}, "at_the_top": {"bonds_to_the_slab_Å": {"N5–Rh(s)": [2.05], "N11–Rh(s)": [2.13], "H12–Rh(s)": [1.75]}, "own_bonds_Å": {"C1–N5": 1.46, "N5–C6": 1.32, "C6–C7": 1.51, "C6–N11": 1.36, "N11–C13": 1.46}, "bader_charge_e": -0.08, "bader_charges_e": {"C1": 0.32, "N5": -1.06, "C6": 1.01, "C7": 0.02, "N11": -1.02, "C13": 0.32}, "work_function_eV": {"clean": 5.43, "with_it": 3.92}, "d_band_centre_of_the_bonded_atoms_when_clean_eV": -1.77, "largest_move_of_a_slab_atom_Å": 0.12, "wavenumbers_cm-1": "872i 55 82 98 126 138 168 201 215 241 256 315 365 428 494 538 605 690 785 891 976 1002 1024 1070 1087 1098 1124 1146 1339 1353 1371 1399 1404 1415 1420 1431 1435 1459 1509 2881 2896 2931 2946 2949 2979 2981 3028 3060", "structure_Å": "C1 0.00 0.00 2.89; H2 -0.01 -0.43 3.91; H3 0.86 -0.43 2.36; H4 0.16 1.09 2.95; N5 -1.22 -0.32 2.16; C6 -2.37 -0.34 2.80; C7 -2.46 0.09 4.25; H8 -3.45 0.50 4.47; H9 -1.72 0.87 4.46; H10 -2.28 -0.75 4.93; N11 -3.50 -0.78 2.17; H12 -3.15 -1.97 1.38; C13 -4.71 -1.00 2.96; H14 -4.50 -1.49 3.92; H15 -5.37 -1.66 2.37; H16 -5.26 -0.06 3.12; Rh(s) -1.06 -0.47 0.12; Rh(s) -3.78 -0.45 0.09; Rh(s) -2.42 -2.84 0.05"}}, "notes": ["No barrier was sought between the gas and its adsorbed state."], "run_times": ["a search for a fragment's poses with the learned potential PET-MAD (80 atoms): 614 s on 16 vCPUs (Intel Xeon).", "a search for a step's saddles with the learned potential PET-MAD (80 atoms): 1,230 s on 16 vCPUs (Intel Xeon).", "rev-vdW-DF2 search for a saddle and its ends in our DFT code, with the learned potential PET-MAD choosing the steps (80 atoms): 622 s on 16 vCPUs (Intel Xeon).", "rev-vdW-DF2 relaxation of a slab in our DFT code (64 atoms): 27 s on 16 vCPUs (AMD EPYC).", "rev-vdW-DF2 single point on a slab in our DFT code, with a search for lower electronic states, 3 runs (64 to 80 atoms): 18 to 581 s each on 16 vCPUs (AMD EPYC, Intel Xeon).", "r²SCAN+rVV10 single point on a slab in our DFT code, with a search for lower electronic states, 2 runs (64 to 80 atoms): 101 to 167 s each on 16 vCPUs (AMD EPYC).", "optB88-vdW single point on a slab in our DFT code, with a search for lower electronic states, 2 runs (64 to 80 atoms): 40 to 80 s each on 16 vCPUs (AMD EPYC, Intel Xeon).", "RPBE single point on a slab in our DFT code, with a search for lower electronic states, 2 runs (64 to 80 atoms): 29 to 83 s each on 16 vCPUs (AMD EPYC).", "searches for saddles and their ends with a learned potential, and not DFT (80 atoms): 25 s on one shared H100.", "rev-vdW-DF2 force constants of an adsorbate by finite differences in our DFT code, 3 runs (80 atoms): 403 to 526 s each on 16 vCPUs (AMD EPYC)."]}